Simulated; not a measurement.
{"reaction": "[Ru(H₂O)₆]³⁺ + C₆H₅O₇³⁻ ⇌ [Ru(C₆H₅O₇)(H₂O)₃] + 3 H₂O", "what": "Binding of C₆H₅O₇³⁻, to give Ru(III) with 1 × citrate, at a net charge of 0", "ligand": {"name": "citrate", "as_a_neutral_molecule": "C₆H₈O₇", "SMILES_without_its_movable_protons,_and_with_its_donors_numbered": "[O-:1]C(CC([O-:4])=[O:5])(CC([O-:6])=[O:7])C([O-:2])=[O:3]"}, "about": "An equilibrium in water at 25 °C and infinite dilution, of the sort that decides what wet etches, cleans and polishes dissolve and keep in solution. A complex here has one central atom, and is given in its lowest form found, with whatever number of bound waters that has. Ions and ligands are crossed to fill series, so many of these species would really precipitate, polymerise or react further, or form too slowly to be seen, and none of that is considered.", "series": ["Binding of C₆H₅O₇³⁻, to give M(III) with 1 × citrate, at a net charge of 0", "Binding of L, with a charge of −3, to give Ru(III) with 1 × L, at a net charge of 0", "Binding of C₆H₅O₇³⁻, to give Ru(III) with n × citrate, at a net charge of +3 − 3n"], "method": {"solvent": "There are two models of the water, both inside a continuum. The fuller one gives each solute 12 explicit outer waters, beyond any that are bound to its centre. The other has no outer waters. The continuum has no hydrogen bonds, and hydrates small or highly charged ions too weakly, so without outer waters a reaction that neutralises charge is often too favourable by many powers of ten.", "structures": "The learned potential OrbMol-v2, with a cheap continuum and corrections from DFT, searched the number of bound waters, the donors, the protons' places, the shape and the conformation. The lowest forms were then relaxed in B3LYP-D4 by PySCF, in C-PCM water with SMD's radii, with def2-SVP on H to F, def2-TZVP on heavier atoms (less the main groups' f functions), and diffuse functions on N, chalcogens and halogens. They were ranked by their free energy in ωB97M-V, the main method, less 8 kJ/mol for each bound water, which is our estimate of its gain from outer waters. The lowest was given outer waters, as were any close second and any likely form with one or two more bound waters, which may last only among outer ones. The lowest of those was then taken, by that method and the potential's vibrations, or by DFT's own where those were in doubt. It's used in every method. The model with no outer waters uses the form from which that cluster was begun, which needn't be its own lowest. Except under its clusters, a species is described below as it is with no outer waters.", "outer_waters": "The learned potential searched about 250 arrangements of the outer waters on that form, and B3LYP-D4 relaxed the whole of the likeliest cluster in which the solute keeps its protons and ligands. Its vibrations are from one-sided differences of DFT's forces, less the potential's estimate of their anharmonic error. A solute X has the chemical potential of X(H₂O)₁₂, less that of (H₂O)₁₂ at a twelfth of the liquid's concentration. One minimum so stands for the liquid's many arrangements. Bound waters may come off as it relaxes, which leaves more than 12 outer ones, and those further ones are subtracted at water's own chemical potential. The solute's conformation isn't searched again among the waters, so it may keep an inner hydrogen bond that they would really open. A free ligand, or an ion with only water's ligands, usually has the mean of two or three independent searches. Any CCSD(T) value with outer waters is ωB97M-V's, plus what CCSD(T) changes in the reaction without them, in which each proton is for this counted as H₃O⁺ less H₂O. There is none if a species has another form among the waters.", "free_energies": "All methods share the terms for nuclear motion: a rigid rotor with B3LYP-D4's unscaled harmonic vibrations, from differences of its forces, with Grimme's free-rotor entropy for modes under about 100 cm⁻¹. Small imaginary wavenumbers, which waters' nearly free turns often give, count as real. The terms include the spin's multiplicity and the symmetry number, which for a complex and its clusters is that of its donors on the nearest ideal polyhedron, halved if it's chiral and its ligand isn't. A linear complex has the whole molecule's, if that is larger. Other forms, conformers and orbital degeneracy aren't counted. Solutes are at 1 mol/L, and water is the pure liquid.", "energies": "Final energies are single points by PySCF, in the def2-TZVPD basis with density fitting, in SMD's continuum of water at 25 °C, with SMD18's radii for Br and I and at least 2 Å for each metal. Elements past Kr have def2's scalar-relativistic core potentials, and there is no other relativity, no spin–orbit coupling and no counterpoise correction. The second continuum is C-PCM, with 1.2 times the van der Waals radii (1.32 Å for H, and at least 2.4 Å for metals) and no surface tensions. The values in a vacuum are on the same structures. There most ions with two or more negative charges don't bind their last electrons, which only the basis holds in. Open shells are unrestricted. Several fillings of the centre's open shell were tried where its levels lie close.", "water": "With outer waters, a water molecule's chemical potential is the step from (H₂O)₁₂ to (H₂O)₁₃, by the means of about 16 searches of each. Without them, it's that of one molecule in the continuum, at 55.34 mol/L.", "properties": "Charges, spins and Wiberg's bond orders are of ωB97M-V's orbitals in SMD, in intrinsic atomic orbitals that are built on the free atoms' Hartree–Fock orbitals. The frontier levels are that calculation's too, where the lowest empty one is often a diffuse state, and the dipole is about the centre of mass.", "tests": "Of 464 species that were searched again with twice the starts, 13 came out over 14 kJ/mol lower with outer waters, which is 2.5 powers of ten in a constant, and 13 as much higher. The largest fall was 25 kJ/mol. Of 925 searches of outer waters on ions that had several, 1 ended over 25 kJ/mol above their middle one, or the lower of two. Such a stray is left out, but wouldn't be noticed in a complex with a ligand, which nearly always has only one. In 189 reactions with no outer waters, ωB97M-V/def2-QZVPPD was 2.9 kJ/mol from the main method on average (4.2% of their free energies' mean size). In 189 reactions with no outer waters, ωB97M-V by Psi4 was 0.9 kJ/mol from the main method on average (1.3% of their free energies' mean size).", "runs": "The runs below include those on rival forms, whose warnings needn't apply to the forms that are used."}, "results": [{"model": "with 12 outer waters", "equation": "[Ru(H₂O)₆]³⁺ + C₆H₅O₇³⁻ ⇌ [Ru(C₆H₅O₇)(H₂O)₃] + 3 H₂O", "known_error": "Against 553 binding constants that were measured, or follow from measured constants, ωB97M-V's values with 12 outer waters were 2.5 powers of ten off on average (50% of their mean size), with a mean error of +1.8. The other methods' average misses were: PBE0-D3(BJ) 3.3, r²SCAN-D4 2.9, CCSD(T) 2.5 (on 131). Between like-charged cases that differ only in the ion or the ligand, the 2741 changes were off by 67% of their measured mean size, and 92% of the 1754 of a power of ten or more had the right sign. Within one oxidation state, the 2708 changes were off by 67% of their measured mean size, and 92% of the 1736 of a power of ten or more had the right sign. The check of ωB97M-V, whose marks were 2 powers of ten, 50% and 85%, was missed. For the 80 with a ligand that we class, like this one, as binding by three or more donors, the mean error was +6.2, with a standard deviation of 4.0. For the 7 with this case's charges, the mean error was +5.8, with a standard deviation of 2.9. For the 14 with this ligand, the mean error was +4.2, with a standard deviation of 1.5. Too few have this ion to give an error for those.", "scatter": "Independent searches of one solute's outer waters scatter by about 6 kJ/mol, which here is a standard deviation of about 1.3 in the value.", "log₁₀ K of binding": {"ωB97M-V": 20.2, "PBE0-D3(BJ)": 22.5, "r²SCAN-D4": 23.5}, "agreement": "The 3 methods agree in sign, and span 3.3, or 16% of ωB97M-V's value. They share the structures and the model of the water, whose errors aren't in that spread."}, {"model": "with no outer waters", "equation": "[Ru(H₂O)₆]³⁺ + C₆H₅O₇³⁻ ⇌ [Ru(C₆H₅O₇)(H₂O)₃] + 3 H₂O", "known_error": "Against 553 binding constants that were measured, or follow from measured constants, ωB97M-V's values with no outer waters were 9.3 powers of ten off on average (185% of their mean size), with a mean error of +9.3. The other methods' average misses were: PBE0-D3(BJ) 10.0, r²SCAN-D4 10.1, LC-ωPBE-D3(BJ) 10.4, CCSD(T) 9.1 (on 188). Between like-charged cases that differ only in the ion or the ligand, the 2741 changes were off by 121% of their measured mean size, and 93% of the 1754 of a power of ten or more had the right sign. Within one oxidation state, the 2708 changes were off by 120% of their measured mean size, and 93% of the 1736 of a power of ten or more had the right sign. The check of ωB97M-V, whose marks were 2 powers of ten, 50% and 85%, was missed. For the 80 with a ligand that we class, like this one, as binding by three or more donors, the mean error was +16.8, with a standard deviation of 9.9. For the 7 with this case's charges, the mean error was +27.5, with a standard deviation of 6.1. For the 14 with this ligand, the mean error was +14.1, with a standard deviation of 5.5. Too few have this ion to give an error for those.", "log₁₀ K of binding": {"ωB97M-V": 42.3, "PBE0-D3(BJ)": 43.8, "r²SCAN-D4": 45.3, "LC-ωPBE-D3(BJ)": 42.6}, "agreement": "The 4 methods agree in sign, and span 3.0, or 7% of ωB97M-V's value. They share the structures and the model of the water, whose errors aren't in that spread.", "in_another_continuum": {"ωB97M-V in C-PCM": 63.1}}], "free_energy's_parts_kJ_per_mol": {"ωB97M-V energy in a vacuum": -3462.0, "ωB97M-V SMD solvation": 3277.3, "B3LYP-D4 nuclear motion, with spin and symmetry": -56.5, "total with no outer waters": -241.2, "ωB97M-V change to the model with outer waters": 126.0, "total with 12 outer waters": -115.3}, "species": [{"species": "[Ru(H₂O)₆]³⁺", "spin": "doublet", "spins_tried": ["doublet"], "ωB97M-V_⟨S²⟩": 0.752, "coordination_number": 6, "shape": "octahedral", "bonds_to_the_centre": [{"donor": "H₂O", "B3LYP-D4_lengths_Å": [2.025, 2.026, 2.033, 2.034, 2.084, 2.084], "ωB97M-V_bond_orders": [0.41, 0.41, 0.41, 0.41, 0.35, 0.35]}], "ωB97M-V_charges_e": {"Ru": 1.47, "H₂O, on average": 0.26}, "ωB97M-V_spin_on_the_centre": 0.92, "most_positive_proton": {"on": "O", "ωB97M-V_charge_e": 0.459, "B3LYP-D4_bond_length_Å": 0.975}, "ωB97M-V_levels_eV": {"highest filled": -10.667, "lowest empty": -1.834}, "ωB97M-V_dipole_D": 0.03, "ωB97M-V_SMD_solvation_energy_kJ_per_mol": -1990.6, "B3LYP-D4_zero_point_energy_kJ_per_mol": 409.2, "symmetry_number": 24, "searched": {"relaxations by the learned potential": 396, "constitutions ranked by DFT": 6, "forms that DFT began to relax": 10}, "its_clusters_with_outer_waters": [{"hydrogen_bonds_given_to_the_outer_waters": 12, "hydrogen_bonds_taken_from_them": 2, "ωB97M-V_charge_on_them_e": 0.99, "B3LYP-D4_bonds_to_the_centre_Å": {"H₂O": [2.018, 2.02, 2.039, 2.05, 2.105, 2.11]}, "ωB97M-V_chemical_potential_less_that_with_no_outer_waters_kJ_per_mol": -108.7}, {"hydrogen_bonds_given_to_the_outer_waters": 12, "hydrogen_bonds_taken_from_them": 2, "ωB97M-V_charge_on_them_e": 0.98, "B3LYP-D4_bonds_to_the_centre_Å": {"H₂O": [2.026, 2.027, 2.041, 2.057, 2.096, 2.103]}, "ωB97M-V_chemical_potential_less_that_with_no_outer_waters_kJ_per_mol": -104.3}, {"hydrogen_bonds_given_to_the_outer_waters": 12, "hydrogen_bonds_taken_from_them": 2, "ωB97M-V_charge_on_them_e": 1.02, "B3LYP-D4_bonds_to_the_centre_Å": {"H₂O": [2.021, 2.027, 2.031, 2.058, 2.094, 2.121]}, "ωB97M-V_chemical_potential_less_that_with_no_outer_waters_kJ_per_mol": -104.6}]}, {"species": "C₆H₅O₇³⁻", "spin": "singlet", "the_ligands'_movable_protons_are_on": {"alcohol O": 1}, "most_positive_proton": {"on": "O", "ωB97M-V_charge_e": 0.385, "B3LYP-D4_bond_length_Å": 0.98}, "ωB97M-V_most_negative_donor's_charge_e": -0.79, "ωB97M-V_levels_eV": {"highest filled": -9.117, "lowest empty": 1.081}, "ωB97M-V_dipole_D": 4.81, "ωB97M-V_SMD_solvation_energy_kJ_per_mol": -1658.4, "B3LYP-D4_zero_point_energy_kJ_per_mol": 300.8, "symmetry_number": 1, "searched": {"relaxations by the learned potential": 264, "constitutions ranked by DFT": 3, "forms that DFT began to relax": 4}, "its_clusters_with_outer_waters": [{"hydrogen_bonds_given_to_the_outer_waters": 0, "hydrogen_bonds_taken_from_them": 10, "ωB97M-V_charge_on_them_e": -0.82, "ωB97M-V_chemical_potential_less_that_with_no_outer_waters_kJ_per_mol": -39.9}, {"hydrogen_bonds_given_to_the_outer_waters": 0, "hydrogen_bonds_taken_from_them": 12, "ωB97M-V_charge_on_them_e": -0.9, "ωB97M-V_chemical_potential_less_that_with_no_outer_waters_kJ_per_mol": -43.4}, {"hydrogen_bonds_given_to_the_outer_waters": 0, "hydrogen_bonds_taken_from_them": 12, "ωB97M-V_charge_on_them_e": -0.86, "ωB97M-V_chemical_potential_less_that_with_no_outer_waters_kJ_per_mol": -43.7}]}, {"species": "[Ru(C₆H₅O₇)(H₂O)₃]", "spin": "doublet", "spins_tried": ["doublet"], "ωB97M-V_⟨S²⟩": 0.753, "coordination_number": 6, "shape": "octahedral", "opposite_each_other": ["H₂O and alcohol O of C₆H₅O₇", "H₂O and carboxyl O (like atom 2) of C₆H₅O₇", "H₂O and carboxyl O (like atom 4) of C₆H₅O₇"], "bonds_to_the_centre": [{"donor": "alcohol O of C₆H₅O₇", "B3LYP-D4_lengths_Å": [1.909], "ωB97M-V_bond_orders": [0.76]}, {"donor": "carboxyl O (like atom 4) of C₆H₅O₇", "B3LYP-D4_lengths_Å": [2.02], "ωB97M-V_bond_orders": [0.44]}, {"donor": "carboxyl O (like atom 2) of C₆H₅O₇", "B3LYP-D4_lengths_Å": [2.032], "ωB97M-V_bond_orders": [0.43]}, {"donor": "H₂O", "B3LYP-D4_lengths_Å": [2.117, 2.135, 2.137], "ωB97M-V_bond_orders": [0.29, 0.28, 0.26]}], "ωB97M-V_charges_e": {"Ru": 1.3, "C₆H₅O₇": -1.85, "H₂O, on average": 0.18}, "ωB97M-V_spin_on_the_centre": 0.86, "the_ligands'_movable_protons_are_on": {"carboxyl O (like atom 4)": 1}, "most_positive_proton": {"on": "O", "ωB97M-V_charge_e": 0.444, "B3LYP-D4_bond_length_Å": 0.972}, "ωB97M-V_levels_eV": {"highest filled": -8.877, "lowest empty": -0.379}, "ωB97M-V_dipole_D": 20.56, "ωB97M-V_SMD_solvation_energy_kJ_per_mol": -279.4, "B3LYP-D4_zero_point_energy_kJ_per_mol": 511.7, "symmetry_number": 0.5, "searched": {"relaxations by the learned potential": 1232, "constitutions ranked by DFT": 102, "forms that DFT began to relax": 25}, "other_forms": [{"form": "[Ru(C₆H₆O₇)(OH)(H₂O)₃]", "spin": "doublet", "shape": "octahedral", "donors": {"alcohol O of C₆H₆O₇": 1, "carboxyl O (like atom 2) of C₆H₆O₇": 1, "H₂O": 3, "OH": 1}, "the_ligands'_movable_protons_are_on": {"carboxyl O (like atom 4)": 2}, "free_energy_above_it_with_no_outer_waters_kJ_per_mol": {"ωB97M-V": 29.8, "PBE0-D3(BJ)": 25.9, "r²SCAN-D4": 25.7, "LC-ωPBE-D3(BJ)": 30.1}}, {"form": "[Ru(C₆H₅O₇)(H₂O)₄]", "spin": "doublet", "shape": "octahedral", "donors": {"alcohol O of C₆H₅O₇": 1, "carboxyl O (like atom 4) of C₆H₅O₇": 1, "H₂O": 4}, "the_ligands'_movable_protons_are_on": {"carboxyl O (like atom 4)": 1}, "free_energy_above_it_with_no_outer_waters_kJ_per_mol": {"ωB97M-V": 40.4, "PBE0-D3(BJ)": 31.8, "r²SCAN-D4": 31.9, "LC-ωPBE-D3(BJ)": 37.7}}], "B3LYP-D4_harmonic_wavenumbers_cm⁻¹": "28 63 64 73 89 110 122 132 141 149 152 158 166 192 206 233 261 276 291 312 340 356 362 388 393 401 442 452 487 532 546 551 569 594 615 645 678 686 722 738 748 758 820 858 896 905 936 956 1072 1090 1163 1179 1207 1267 1294 1321 1366 1369 1380 1400 1410 1587 1590 1600 1616 1665 1752 3054 3070 3119 3122 3693 3718 3727 3733 3791 3798 3810", "B3LYP-D4_atoms_Å": "Ru 0.000 0.000 0.000; O 0.179 -1.896 -0.132; C 0.129 -2.277 -1.499; C -1.341 -2.307 -1.965; C -2.159 -1.028 -1.793; O -1.755 -0.092 -0.996; O -3.240 -0.934 -2.394; C 0.747 -3.665 -1.648; C 2.193 -3.733 -1.224; O 2.917 -2.776 -1.019; O 2.623 -4.994 -1.107; C 0.883 -1.219 -2.349; O 0.961 -0.053 -1.789; O 1.315 -1.471 -3.475; H -1.864 -3.084 -1.383; H -1.402 -2.605 -3.022; H 0.694 -4.002 -2.695; H 0.171 -4.391 -1.055; O 1.839 0.175 1.034; O -0.164 2.130 0.077; O -1.035 -0.011 1.867; H 3.567 -4.998 -0.859; H 2.559 -0.331 0.619; H 1.816 -0.111 1.963; H 0.257 2.578 0.830; H 0.109 2.615 -0.720; H -0.533 -0.401 2.604; H -1.876 -0.498 1.838", "its_clusters_with_outer_waters": [{"hydrogen_bonds_given_to_the_outer_waters": 7, "hydrogen_bonds_taken_from_them": 5, "ωB97M-V_charge_on_them_e": 0.28, "B3LYP-D4_bonds_to_the_centre_Å": {"alcohol O of C₆H₅O₇": [1.935], "carboxyl O (like atom 4) of C₆H₅O₇": [2.045], "carboxyl O (like atom 2) of C₆H₅O₇": [2.047], "H₂O": [2.093, 2.094, 2.11]}, "ωB97M-V_chemical_potential_less_that_with_no_outer_waters_kJ_per_mol": -49.3}], "the_first_cluster's_B3LYP-D4_atoms_Å": "Ru 0.000 0.000 0.000; O 0.266 -1.910 0.165; C -0.079 -2.553 -1.052; C -1.612 -2.691 -1.144; C -2.442 -1.412 -1.083; O -1.921 -0.317 -0.624; O -3.629 -1.459 -1.436; C 0.567 -3.940 -1.088; C 2.071 -3.891 -0.949; O 2.765 -3.007 -1.441; O 2.581 -4.897 -0.269; C 0.391 -1.668 -2.236; O 0.548 -0.423 -1.926; O 0.539 -2.116 -3.378; H -1.944 -3.312 -0.295; H -1.893 -3.228 -2.061; H 0.341 -4.431 -2.047; H 0.142 -4.563 -0.290; O 1.961 0.343 0.649; O -0.191 2.084 -0.271; O -0.596 0.358 1.975; H 3.583 -4.768 -0.139; H 2.659 0.098 -0.020; H 2.093 1.288 0.911; H 0.393 2.563 0.364; H 0.039 2.429 -1.182; H -0.003 -0.037 2.668; H -1.534 0.110 2.200; O 1.137 -0.645 3.756; H 0.765 -1.088 4.533; H 1.557 -1.365 3.200; O 1.732 2.037 4.061; H 2.578 2.157 4.517; H 1.614 1.061 3.985; O 4.680 -1.874 1.159; H 5.302 -1.471 1.783; H 4.583 -1.228 0.432; O 5.107 -4.422 0.194; H 5.052 -3.509 0.572; H 5.466 -4.974 0.905; O 2.056 -0.703 -5.244; H 1.463 -1.190 -4.622; H 1.479 -0.417 -5.968; O 3.769 -0.450 -1.149; H 3.375 -1.319 -1.376; H 3.540 0.137 -1.903; O -3.176 -0.143 2.487; H -3.466 0.199 3.346; H -3.516 0.502 1.818; O 1.747 2.887 1.499; H 1.754 2.671 2.470; H 2.395 3.594 1.367; O -3.721 1.494 0.349; H -3.258 2.338 0.468; H -3.072 0.915 -0.120; O 2.087 -2.523 2.117; H 2.975 -2.274 1.784; H 1.468 -2.354 1.366; O 2.438 1.074 -3.116; H 1.734 0.540 -2.672; H 2.471 0.648 -4.001; O 0.558 3.058 -2.634; H 1.268 2.444 -2.943; H -0.132 3.007 -3.313"}], "run_times": ["a search by a learned potential (OrbMol-v2, with a cheap continuum), with single points by B3LYP-D4 in C-PCM water in PySCF, 3 runs (3 to 19 atoms): 18 to 195 s each on 8 vCPUs (AMD EPYC).", "relaxation of the likeliest forms by B3LYP-D4 in C-PCM water, in PySCF, 3 runs (18 to 19 atoms): 375 to 863 s each on 8 vCPUs (AMD EPYC).", "a search by a learned potential (OrbMol-v2, with a cheap continuum), with single points and forces by B3LYP-D4 in C-PCM water in PySCF (19 atoms): 160 s on 8 vCPUs (Intel Xeon).", "relaxation of the likeliest forms by B3LYP-D4 in C-PCM water, in PySCF (3 atoms): 17 s on 4 vCPUs (AMD EPYC).", "vibrations by B3LYP-D4 in C-PCM water, in PySCF (3 atoms): 5 s on 4 vCPUs (AMD EPYC).", "def2-TZVPD single points in PySCF, in four functionals in SMD water, and in ωB97M-V also in C-PCM and a vacuum, 9 runs (3 to 19 atoms): 11 to 808 s each on 4 vCPUs (AMD EPYC, Intel Xeon).", "vibrations by B3LYP-D4 in C-PCM water, in PySCF, 2 runs (18 to 19 atoms): 273 to 388 s each on 16 vCPUs (AMD EPYC).", "a search of outer waters by a learned potential (OrbMol-v2, with a cheap continuum), 7 runs (54 to 64 atoms): 809 to 1,425 s each on 32 vCPUs (AMD EPYC).", "relaxation with outer waters by B3LYP-D4 in C-PCM water, in PySCF, 6 runs (54 to 55 atoms): 632 to 1,447 s each on 16 vCPUs (AMD EPYC, Intel Xeon).", "vibrations with outer waters by B3LYP-D4 in C-PCM water, in PySCF, 21 runs (54 to 64 atoms): 1,477 to 3,857 s each on 32 vCPUs (AMD EPYC, Intel Xeon).", "def2-TZVPD single points in PySCF, in three functionals in SMD water, 3 runs (55 atoms): 1,145 to 2,246 s each on 16 vCPUs (AMD EPYC).", "a search by a learned potential (OrbMol-v2, with a cheap continuum), with single points by B3LYP-D4 in C-PCM water in PySCF, 3 runs (18 to 34 atoms): 146 to 1,964 s each on 16 vCPUs (AMD EPYC, Intel Xeon).", "def2-TZVPD single points in PySCF, in three functionals in SMD water, 4 runs (54 to 64 atoms): 712 to 1,788 s each on 32 vCPUs (AMD EPYC).", "relaxation of the likeliest forms by B3LYP-D4 in C-PCM water, in PySCF, 4 runs (31 to 34 atoms): 1,168 to 4,753 s each on 16 vCPUs (AMD EPYC).", "a search by a learned potential (OrbMol-v2, with a cheap continuum), with single points and forces by B3LYP-D4 in C-PCM water in PySCF, 2 runs (34 atoms): 2,086 to 3,342 s each on 16 vCPUs (AMD EPYC).", "def2-TZVPD single points in PySCF, in four functionals in SMD water, and in ωB97M-V also in C-PCM and a vacuum, 11 runs (28 to 31 atoms): 1,546 to 2,900 s each on 8 vCPUs (AMD EPYC).", "def2-TZVPD single points in PySCF, in four functionals in SMD water, and in ωB97M-V also in C-PCM and a vacuum (34 atoms): 1,365 s on 16 vCPUs (AMD EPYC).", "vibrations by B3LYP-D4 in C-PCM water, in PySCF, 3 runs (28 to 31 atoms): 1,119 to 1,690 s each on 32 vCPUs (AMD EPYC).", "relaxation with outer waters by B3LYP-D4 in C-PCM water, in PySCF (64 atoms): 2,678 s on 32 vCPUs (AMD EPYC)."]}